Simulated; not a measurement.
{"formula": "Sc2FeGa3", "space_group": "P6_3/mmc", "property": "orbital make-up of the electronic states", "method": {"name": "r²SCAN, with Löwdin's projections of the states", "program": "our DFT code", "known_error": "In our tests on 61 crystals, our DFT code and VASP agreed within 0.05 eV on a centre and 1 point on a share nine times in ten, but another choice of orbitals often changes a share by 10 to 60% of itself, and typically moves a centre by 0.1 eV, or by 0.3 for an early metal's d and 0.7 for a metal's p."}, "notes": ["Our DFT code projects the states on free atoms' orbitals, made orthogonal by Löwdin's method, and our own script averages over energy, so counts and shares are approximate.", "A shell's centre is the mean energy of the middle 80% of its filled states, over all its element's atoms, and its marks are the means around their 10% and 90% points. Its count includes its share of the bonds, so a formally empty shell has one too.", "Energies are from the Fermi level, and states are counted down to −12 eV, or −17 for Sc 3d, Ga 4s and Ga 4p. A shell may have gaps between its marks, so its centre is a mean and needn't be a level. Weight in a distant band can pull a mark far out, and the centre too.", "Densities of states are of both spins, and are converged to about 5%, except beside narrow peaks and in dips. Those at the Fermi level are averaged over about 0.1 eV, so beside a steep edge they take in its tail.", "The rest of the states lies in shells that aren't named, such as most elements' outer s, or in no orbital, as between the atoms. Most metals' empty p shells aren't projected on, so their neighbours' counts and shares take in part of that weight.", "The d shell of Sc is wide enough to take in part of the neighbours' states, so its weight in the filled states and at the Fermi level can be too high.", "The remaining notes are on the crystal's structure and ground state.", "r²SCAN puts the magnetic metals Cr, Fe and Co too low in energy beside many of their compounds, so one that has been made can seem unstable, most of all where that element is among its competing phases.", "r²SCAN can give a metal moments that are too large, or that the real one lacks, and can choose the wrong order."], "caution": "The crystal's structure or ground state is in some doubt; see the notes after the results.", "values": {"filled_shells": {"Sc 3d": {"electrons_per_atom": 1.9, "centre_eV": -1.75, "lower_mark_eV": -5.4, "upper_mark_eV": -0.2}, "Fe 3d": {"electrons_per_atom": 6.7, "centre_eV": -2.45, "lower_mark_eV": -3.8, "upper_mark_eV": -0.6}, "Ga 4s": {"electrons_per_atom": 1.1, "centre_eV": -7.0, "lower_mark_eV": -10.0, "upper_mark_eV": -2.6}, "Ga 4p": {"electrons_per_atom": 2.5, "centre_eV": -3.43, "lower_mark_eV": -8.0, "upper_mark_eV": -0.9}}, "states_at_the_fermi_level_per_eV_per_atom": 0.62, "mean_states_per_eV_per_atom_in_ranges_from_the_fermi_level": {"−1.5 to 0 eV": 0.66, "−0.3 to 0 eV": 0.6, "0 to 0.3 eV": 0.71, "0 to 1.5 eV": 0.74}, "shares_at_the_fermi_level_percent": {"Sc 3d": 49, "Fe 3d": 28, "Ga 4p": 13, "Ga 4s": 3, "the rest": 7}, "states_at_the_fermi_level_per_eV_per_atom_of_its_element": {"Sc 3d": 0.9, "Fe 3d": 1.03, "Ga 4s": 0.035, "Ga 4p": 0.16}}, "structure": {"cell": {"a": 5.259, "c": 8.262}, "sites": [["Sc", "4f", "1/3", "2/3", 0.0558], ["Fe", "2a", 0, 0, 0], ["Ga", "6h", 0.8326, 0.6652, 0.25]], "relaxed_in": "r²SCAN", "starting_structure": "a calculated one from the Alexandria database"}, "ground_state": {"method": "r²SCAN", "program": "our DFT code", "energy_above_hull_meV_per_atom": 42, "magnetic_order": "antiferromagnetic"}, "notes_on_the_results": {"notes": ["Within 1.5 eV of the Fermi level the density of states, per eV and atom and averaged over about 0.1 eV, is highest (1.05) at +1.10 eV. Within 1.5 eV of the Fermi level it is lowest (0.53) at −0.55 eV.", "The remaining notes are on the crystal's structure and ground state.", "In its magnetic order, a distortion strains the crystal by up to 0.6% and shifts atoms by up to 0.02 Å, which is averaged out in the structure that is given."]}, "run_times": {"this_property": ["Our DFT code, r²SCAN single point with density of states (24 atoms, 140 k-points, 728-point k-mesh for the density of states, spin-polarised): 2.1 min on 16 vCPUs (AMD EPYC)."]}}